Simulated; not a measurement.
{"formula": "MgHf3N4", "space_group": "Pm-3m", "property": "optical response and colour of a metal", "method": {"name": "r²SCAN", "program": "dft", "known_error": "In our tests on 21 metals, its reflectance near 633 nm missed the measured one by 4 percentage points in the median, but by 19 to 28 in copper, TiN and AuAl₂, and in an earlier test by 38 in VN."}, "notes": ["The spectrum is that of independent particles, without local fields or spin–orbit coupling. The free electrons' damping isn't calculated, but taken as 0.1 eV. The transitions between bands are smeared by 0.1 eV, and their lifetimes, which would smooth peaks and dips, are left out.", "A reflectance is a flat surface's at normal incidence, and the colour is that of its mirror reflection in daylight. They and ε are means over polarisations. The film is free-standing and has that mean ε, and the sunlight is AM1.5G. The sphere is far smaller than the wavelength, and a value for a range is a mean over photon energy. The dip is the lowest clear local minimum from 390 to 750 nm, and its place is only rough.", "The lowest plasmon is taken as the first energy at which ε₁ rises through zero with an ε₂ under 2, or under 5 if that zero is sharp. The strongest peak of energy loss can lie far higher."], "values": {"unscreened_plasma_energy_of_free_electrons_eV": 6.7, "lowest_plasmon_eV": 2.74, "interband_onset_eV": null, "width_of_clear_window_above_plasmon_eV": 1.01, "reflectance_percent": {"450 nm": 16, "550 nm": 50, "633 nm": 52, "650 nm": 60}, "permittivity_at_633_nm": {"ε1": -2.8, "ε2": 3.1}, "dip_in_reflectance": {"wavelength_nm": 420, "reflectance_percent": 2}, "interband_ε2": {"0.5 eV": 1.1, "0.75 eV": 0.41, "1 eV": 0.27, "1.25 eV": 0.23, "1.5 eV": 0.24, "2 eV": 2.9, "3 eV": 0.46, "5 eV": 5.1}, "plasmonic_quality_−ε1/ε2_at_633_nm": 0.93, "colour_CIELAB": {"L*": 75, "a*": -13, "b*": 38, "C*": 41}, "sunlight_absorbed_by_an_opaque_piece_percent": 31, "daylight_through_a_10_nm_film_percent": 69, "absorption_of_a_small_sphere_in_water_um2_per_um3": {"400 to 700 nm": 48, "700 to 1350 nm": 4.8}, "mean_interband_ε2_from_800_to_2500_nm": 0.36}, "structure": {"cell": {"a": 4.486}, "sites": [["Mg", "1a", 0, 0, 0], ["Hf", "3c", 0, 0.5, 0.5], ["N", "1b", 0.5, 0.5, 0.5], ["N", "3d", 0.5, 0, 0]], "relaxed_in": "r²SCAN", "starting_structure": "a calculated one from the Alexandria database"}, "ground_state": {"method": "r²SCAN", "program": "dft", "energy_above_hull_meV_per_atom": 0, "magnetic_order": "none"}, "notes_on_the_results": {"notes": ["With the transitions between bands, the lowest plasmon lies at 2.74 eV, where the mean ε₁ rises through zero and ε₂, with the free electrons' part, is 1.1.", "Up to 8 eV, the mean ε₂ of the transitions between bands has local peaks of 3.6 at 2.2 eV and 7.6 at 6.6 eV. It is already over 1 at 0.3 eV, the lowest energy that is looked at, so no onset is given. But it falls under 1 higher up. Counting only energies below 5 eV, it stays there longest from 0.52 eV, and that stretch ends at 1.80 eV. It stays under 1 from the plasmon up to 3.75 eV, which is a clear window of 1.01 eV.", "Between 0.5 and 5 eV, a small sphere of it in water absorbs with its most prominent peak at 1.87 eV, where its cross-section for each volume is 88 μm² per μm³ and ε is −3.9 + 2.2i. The sphere's plasmon needs ε₁ near −3.5 and a small ε₂."]}, "run_times": {"this_property": ["r²SCAN single point with independent-particle optics (8 atoms, 686 k-points, 46 empty bands): 4.4 min on 4 vCPUs (AMD EPYC)."]}}